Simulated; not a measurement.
{"formula": "CoNiPd2", "space_group": "P4/mmm", "property": "plasma frequency and Fermi velocity", "method": {"name": "r²SCAN", "program": "The DFT code and BoltzTraP2 26.3.1", "known_error": "In our tests on 28 metals, its plasma frequencies missed the measured ones by 13% in the median and were mostly too high, most of all in the magnets Fe and FeSn, at 1.7 and 2.6 times the measured."}, "notes": ["BoltzTraP2 interpolated the bands from 355 irreducible k-points. The sums over the Fermi surface are at 300 K, without spin–orbit coupling. The plasma frequency is Drude's, unscreened. All electrons are taken to have one mean free path λ, which isn't calculated. Correlations that make electrons heavier are left out.", "These are the figures of the magnetic order that is given, and can change much with that order.", "The remaining notes are on the crystal's structure and ground state.", "r²SCAN puts the magnetic metals Cr, Fe and Co too low in energy beside many of their compounds, so one that has been made can seem unstable, most of all where that element is among its competing phases.", "r²SCAN can give a metal moments that are too large, or that the real one lacks, and can choose the wrong order."], "structure": {"cell": {"a": 2.66, "c": 7.338}, "sites": [["Co", "1a", 0, 0, 0], ["Ni", "1b", 0, 0, 0.5], ["Pd", "2h", 0.5, 0.5, 0.2509]], "relaxed_in": "r²SCAN", "starting_structure": "a calculated one from the Alexandria database"}, "values": {"plasma_frequency_eV": 6.66, "rms_fermi_velocity_1e5_m_per_s": 4.19, "resistivity_times_mean_free_path_1e-16_ohm_m2": 6.26, "lowest_plasma_frequency_eV": 6.38, "highest_plasma_frequency_eV": 6.8, "resistivity_times_mean_free_path_along_best_axis_1e-16_ohm_m2": 5.86, "resistivity_times_mean_free_path_along_worst_axis_1e-16_ohm_m2": 7.27, "spin_polarisation_of_current_percent": 34}, "ground_state": {"method": "r²SCAN", "program": "dft", "energy_above_hull_meV_per_atom": 74, "magnetic_order": "ferromagnetic"}, "notes_on_the_results": {"notes": ["The plasma frequency is 6.80 eV in the ab plane and 6.38 along c, with a root mean square of 6.66.", "The resistivity times λ is 5.86 × 10⁻¹⁶ Ω m² in the ab plane and 7.27 along c, with a harmonic mean of 6.26.", "The mean plasma frequency is 5.46 eV for the majority spin and 3.82 eV for the minority spin, which add in squares. In these sums the two spins have 0.13 and 1.13 states per eV and atom, with root-mean-square velocities of 10.8 and 2.53 × 10⁵ m/s. With one relaxation time, the current's spin polarisation is 34%, in favour of the majority spin."]}, "run_times": {"this_property": ["r²SCAN single point with band energies (4 atoms, 3,888 k-points, bands at 140 k-points, spin-polarised): 41 s on 4 vCPUs (AMD EPYC).", "r²SCAN single point with band energies, 2 runs (4 atoms, 3,888 k-points, spin-polarised): 10 s (bands at 355 k-points) and 17 s (bands at 320 k-points) on 16 vCPUs (AMD EPYC).", "BoltzTraP2, band interpolation and Boltzmann transport, 2 runs (4 atoms, 15 bands): 24 s (355 irreducible k-points) and 39 s (140 irreducible k-points) on 4 vCPUs (AMD EPYC).", "Together these used 14 vCPU-minutes."]}}